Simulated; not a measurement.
{"formula": "WMoSe3S", "space_group": "P3m1", "property": "spin–orbit splittings at the band edges", "method": {"name": "r²SCAN with spin–orbit coupling", "program": "The DFT code for the states' shares on the atoms", "known_error": "In our tests on 11 semiconductors with no atom heavier than tellurium, r²SCAN's split-off energies were typically 5% under the measured ones (in Carrier and Wei, arXiv:cond-mat/0403409), while its gaps are usually too narrow, and its spin splittings have had only one test against measurement (Sakano et al., arXiv:1205.3005)."}, "notes": ["The bands, and so the gap, were made self-consistent with spin–orbit coupling, with no atom moved.", "Coordinates of k are in the reciprocal axes of the conventional cell."], "caution": "The crystal's structure or ground state is in some doubt; see the notes after the results.", "values": {"r²SCAN_gap_without_the_coupling_eV": 0.66, "r²SCAN_gap_with_the_coupling_eV": 0.58, "valence_top_at": "near k = (0.33, 0.33, 0.06)", "conduction_bottom_at": "near k = (0.33, 0.33, 0.06)", "valence_spin_splitting_meV": 480, "conduction_spin_splitting_meV": 17}, "structure": {"cell": {"a": 3.267, "c": 25.938}, "sites": [["W", "1a", 0, 0, 0], ["W", "1b", "1/3", "2/3", 0.2461], ["Mo", "1a", 0, 0, 0.5004], ["Mo", "1b", "1/3", "2/3", 0.7541], ["Se", "1a", 0, 0, 0.1815], ["Se", "1a", 0, 0, 0.3108], ["Se", "1a", 0, 0, 0.6897], ["Se", "1a", 0, 0, 0.8185], ["Se", "1b", "1/3", "2/3", 0.4359], ["Se", "1b", "1/3", "2/3", 0.5648], ["S", "1b", "1/3", "2/3", 0.059], ["S", "1b", "1/3", "2/3", 0.941]], "relaxed_in": "r²SCAN+rVV10", "starting_structure": "a calculated one from the Alexandria database"}, "ground_state": {"method": "r²SCAN+rVV10", "program": "dft", "energy_above_hull_meV_per_atom": 11, "magnetic_order": "none"}, "notes_on_the_results": {"notes": ["Without the coupling, the valence edge at Γ has three levels within 278 meV. With it, the second pair of levels there lies 264 meV lower than the first, and the third 290 meV lower. The closest fit to one threefold level has a split-off energy of 18 meV. That doesn't count as a value, since the fit misses one of the levels by 7.7 meV.", "Without the coupling, the conduction edge isn't a threefold level that lies clear of the other bands, so it gets no split-off energy.", "Spins at the valence edge: the band's two branches lie 475 meV apart, with their spins along [0 0 1]. The second branch is taken as the nearest level with an opposed spin that has over half in common with the edge (here 89%). That is the sum, over the atoms, of the smaller of the two states' shares on each, from a further run that projected them on atomic orbitals. A nearer level with an opposed spin lies 317 meV lower than the edge, but has only 11% in common with it by their shares on the atoms, and so is taken as another band's. The splitting includes any repulsion from that band. The edge is a valley away from the k-points at which time reversal makes them meet, so it has no linear coefficient.", "Spins at the conduction edge: the band's two branches lie 17 meV apart, with their spins along [0 0 1]. The edge is a valley away from the k-points at which time reversal makes them meet, so it has no linear coefficient.", "The remaining notes are on the crystal's structure and ground state.", "At its size, the gap in r²SCAN+rVV10 is typically 20 to 40% too narrow, by our tests, and can be under half the real one."]}, "run_times": {"this_property": ["r²SCAN single point, 2 runs (12 atoms): 12 s (49 k-points) and 14 s (225 k-points) on 4 vCPUs (AMD EPYC).", "r²SCAN single point with band energies (12 atoms, 144 k-points, bands at 78 k-points): 16 s on 16 vCPUs (AMD EPYC).", "r²SCAN single point with band energies, 2 runs (12 atoms, 144 k-points): 19 s (bands at 6 k-points) and 23 s (bands at 17 k-points) on 4 vCPUs (AMD EPYC).", "r²SCAN+SOC single point with band energies (12 atoms, 144 k-points, with a search for the band edges over many further k-points): 55 s on 16 vCPUs (AMD EPYC).", "r²SCAN+SOC single point with band energies (12 atoms, 144 k-points, bands at 3 k-points): 3.9 min on 4 vCPUs (Intel Xeon).", "Together these used 39 vCPU-minutes."]}}